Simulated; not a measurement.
{"defect": "a vacancy of As", "place": "2.0 Å into the InAs from interface 1, the upper cation-terminated (001) face of InAs under Al₂O₃", "stack": "Al₂O₃ on In-terminated InAs(001)", "series": ["the As vacancy in a stack of Al₂O₃ on In-terminated InAs(001), by its depth at interface 1, the upper cation-terminated (001) face of InAs under Al₂O₃"], "model": "The clean cell has 256 atoms and is 12.2 × 12.2 Å in the plane. It repeats 16 Å of InAs and 13 Å of amorphous Al₂O₃, with no vacuum. The cell is a periodic stack of 16 Å of InAs(001), at its own r²SCAN lattice in the plane, and 13 Å of amorphous Al₂O₃, of about 3.2 g/cm³. The channel's two faces have 34 In–O and 2 In–H bonds. The film has just enough oxygen to close every shell. The learned potentials NEP89 and PET-MAD melted the film and cooled it over about 140 ps, with restraints that kept the faces' chosen bonds, the layers and a small dipole, and kept it from crystallising. It was chosen from several such quenches for a clean gap and a weak field in the channel, in r²SCAN. r²SCAN made and undid 24 defects in it, to let it settle, and relaxed its atoms and its period. A real interface has many local structures, and this is only one model.", "method": "Plane-wave PAW DFT in our DFT code, with waves that fade out about a cutoff of 510 eV and end at 561, the one k-point (¼, ¼, ¼) and 0.01 eV of Gaussian smearing. The meta-GGA r²SCAN and the screened hybrid HSE06 each relaxed all the atoms, at a fixed lattice. The learned potential PET-MAD, which knows no charge, relaxed 74 starts near this site and proposed 34 forms. Rough neutral single points, and then the relaxed states' orbitals, suggested which charges could be stable with the Fermi level between about -1.6 and 2.5 eV on HSE06's scale below. No charge past ±4 was tried, nor past ±2 in a cell that differs from the clean one only by an O atom or an added H. r²SCAN relaxed the likeliest forms, and some that were built by rule, with the charge +3, +2, +1, 0, −1, −2, −3 or −4. In each charge that it held, it also relaxed any new form among the lowest two that another learned potential found from those forms and 32 or more distortions. That search had two rounds, whose starts and forms are counted together, repeats included. The second had more and other distortions, and handed up to twice as many forms to r²SCAN. In the end, in the model of the images, one Gaussian and its dipole were replaced, unless that gave a lower energy, by three Gaussian charges of either sign, at the defect's centre and 4 Å above and below it, which add up to its own and are fitted to the far atoms' potential. The forms were then ranked again. HSE06 relaxed the lowest of them and further starts, with the charge +3, +2, +1, 0, −1, −2, −3 or −4. Each charge's lowest state was then solved again, in every functional, with a free spin and a search for lower electronic states. A charge counts only if it stays at the defect. Its periodic images are removed by this study's own solution of Komsa and Pasquarello's model, with a Gaussian charge and a fitted dipole between layers of calculated permittivity, lined up at the far atoms. As a check, HSE06 relaxed each state again in a cell of twice the area, without that search. A layer's band edges are calculated apart, in the same functional on a k-mesh, and lined up by the potential at its inner atoms. They are the bulk material's, and lack a thin layer's confinement, though a monolayer's are those of the lone sheet. A crystal's have r²SCAN's shift from spin–orbit coupling, which nothing else has, and a glass's lie in the tails of its bands. No energy has vibrations or temperature.", "known_errors": "Against 10 measured levels of dangling bonds at Si and SiC under SiO₂, HSE06 was 0.58 eV off on average (28% of the gap). That failed our check, as it did no better between like cases than predicting no change. On Si its +1/0 levels were on average 0.31 eV too low (28%), and its 0/−1 levels 0.13 eV too high (12%). On SiC those of a C adatom over a second-layer C, which may not be the measured centre, were 2.01 eV too high (62%). Against 46 measured levels of main-group defects in bulk crystals, placed in the middle of such stacks' channels, HSE06 gave a value for 43, and was 0.13 eV off on average (7% of the gap). That missed our marks, but beat predicting no change between like cases. Against 24 measured levels of transition metals placed likewise, HSE06 was 0.18 eV off on average (13% of the gap). That passed our check. Against 9 measured levels in insulators, which are less surely assigned, HSE06 gave a value for 7, and was 0.54 eV off on average (8% of the insulator's calculated gap), mostly too low. That missed our marks, but beat predicting no change between like cases. Against 36 measured valence offsets at insulators, HSE06 was 0.73 eV off on average (36% of their size), mostly too low. That missed our marks, but beat predicting no change between like cases. HSE06's isotropic hyperfine couplings were a median of 22% from 9 measured ones. That missed our marks, but beat predicting no change between like cases. This stack's HSE06 barrier for holes from InAs into amorphous Al₂O₃, as a mean over its interfaces, is 0.59 eV (22%) under the median of 2 laboratories' measurements. This stack's HSE06 barrier for electrons from the valence edge of InAs into amorphous Al₂O₃, as a mean over its interfaces, is 0.10 eV (3%) under the median of 2 laboratories' measurements. A 4×4 k-mesh moved r²SCAN's formation energies of seven defects by up to 0.03 eV (about 1%) in a stack on Si that is 12 Å wide, and a Si vacancy's by 0.18 eV (about 5%) in one of 11 Å. The search for forms had one round unless the method says two, and it can miss a lower one, above all in a glass. After one round, a harder search put some charge over 0.1 eV lower in r²SCAN in 18 of 70 random defects, by 0.55 eV on average (19% of those formation energies) and up to 1.3. After two, a third round did so in 8 of 50 others, by 0.47 eV on average (23% of those formation energies) and up to 1.0. A state with fewer than two unpaired electrons had our DFT code's light search for lower electronic states, and its standard one lowered none of 180 such states. In 139 defects, VASP's r²SCAN levels on the same structures differed by 0.02 eV on average (0.8% of the first layer's HSE06 gap).", "notes": ["In r²SCAN charge +1 lies 1.03 eV lower, by its relaxation alone, once the defect has moved to a site nearby, which isn't counted here.", "In HSE06 charge +2 lies 0.74 eV lower, by its relaxation alone, once the defect has moved to a site nearby, which isn't counted here.", "In HSE06 these atoms have left their sites in the clean stack, by up to 3.1 Å: in charge +3, +2, +1 and 0, As79; in charge −1, As79 and In86; in charge −2 and −3, In86. The energies and levels of such a charge include that rearrangement.", "In HSE06's charge +2, +1 and 0 the stack has rebonded well beyond the defect, and an atom over 5 Å away has moved by over 1 Å. Its energy and levels include that rearrangement.", "In HSE06's charge +3, +2, +1, 0 and −1 one of the stack's own H atoms has left its bond (In88–H100), which makes another defect. Its energy and levels include that reaction.", "A cell of twice the area moves HSE06's energy of charge +3 by -0.27 eV, so the values aren't converged to better than that.", "In a cell of twice the area, charge +3, +2, +1 and −3 relaxed to other bonds, which is part of its change there.", "In a cell of twice the area, charge 0 didn't stay at the defect or gave no result, so it may be bound only by the small cell.", "At a level outside the gap of InAs, one of the two charges would in time give its carrier to those bands. It stays at the defect here, since this thin cell's gap is wider or its own atoms hold it."], "conventions": "Edges, levels and orbitals count from each functional's own valence edge of InAs, where that layer comes nearest to the defect. A formation energy has the Fermi level there, and exchanges atoms with grey As. A solid element has its r²SCAN structure, with rVV10 for As, a dense k-mesh, and no spin unless it's Cr, Mn, Fe, Co or Ni. Atoms keep their numbers in the clean stack. The near atoms' places count from the defect's centre, with z across the layers. Each is at its periodic image nearest that, so a bond may cross the cell's edge. An IAO charge is an atom's charge in our DFT code's intrinsic atomic orbitals. A distortion includes any shift of whole layers against each other, which so small a cell can exaggerate.", "the_site_in_the_clean_stack_in_HSE06": {"atoms": [{"atom": "As78", "bonds_angstrom": ["In 2.613", "In 2.670", "In 2.687", "In 2.711"], "bond_angles_degrees": [98.0, 103.0, 108.7, 110.8, 116.7, 117.0], "iao_charge": -0.26}], "distances_between_its_neighbours_angstrom": [3.99, 4.19, 4.36, 4.37, 4.53, 4.6]}, "band_edges_eV": {"HSE06": {"InAs": {"valence": 0.0, "conduction": 0.25}, "amorphous Al₂O₃": {"valence": -2.35, "conduction": 3.09}}, "HISS": {"InAs": {"valence": 0.0, "conduction": 0.55}, "amorphous Al₂O₃": {"valence": -2.86, "conduction": 3.65}}, "TASK": {"InAs": {"valence": 0.0, "conduction": 0.57}, "amorphous Al₂O₃": {"valence": -1.87, "conduction": 4.25}}, "r²SCAN": {"InAs": {"valence": 0.0, "conduction": -0.02}, "amorphous Al₂O₃": {"valence": -1.74, "conduction": 2.63}}}, "lowest held charges as the Fermi level rises through the gap of InAs": {"HSE06": ["+3", "+1"], "HISS": ["+3", "+1"], "r²SCAN": ["+1"]}, "charge_transition_levels": [{"charges": "+3/+2", "eV": {"HSE06": 0.23, "HISS": 0.41, "TASK": 0.14}, "against InAs": {"in the gap": ["HSE06", "HISS", "TASK"]}, "in_HSE06": {"both_charges_can_be_the_lowest": false, "mass_weighted_distortion_angstrom_root_u": 10.6, "note": "The two charges differ in their bonds, so the distortion and any relaxation energy include that rebonding, which may have a barrier.", "from the edges of InAs, eV": {"over_valence": 0.23, "under_conduction": 0.01}, "from the edges of amorphous Al₂O₃, eV": {"over_valence": 2.58, "under_conduction": 2.86}, "eV in a cell of twice the area": 0.55}}, {"charges": "+3/+1", "eV": {"HSE06": 0.1, "HISS": 0.25, "TASK": 0.0}, "against InAs": {"in the gap": ["HSE06", "HISS", "TASK"]}, "in_HSE06": {"both_charges_can_be_the_lowest": true, "mass_weighted_distortion_angstrom_root_u": 15.8, "note": "The two charges differ in their bonds, so the distortion and any relaxation energy include that rebonding, which may have a barrier.", "from the edges of InAs, eV": {"over_valence": 0.1, "under_conduction": 0.14}, "from the edges of amorphous Al₂O₃, eV": {"over_valence": 2.45, "under_conduction": 2.99}, "eV in a cell of twice the area": 0.29}}, {"charges": "+2/+1", "eV": {"HSE06": -0.03, "r²SCAN": -0.2}, "against InAs": {"under the valence edge": ["HSE06", "TASK", "r²SCAN"], "in the gap": ["HISS"]}, "in_HSE06": {"both_charges_can_be_the_lowest": false, "mass_weighted_distortion_angstrom_root_u": 5.8, "note": "The two charges differ in their bonds, so the distortion and any relaxation energy include that rebonding, which may have a barrier.", "from the edges of InAs, eV": {"over_valence": -0.03}, "from the edges of amorphous Al₂O₃, eV": {"over_valence": 2.32, "under_conduction": 3.12}, "at the fixed atoms of charge +1": {"relaxation_energy_eV": 0.33}, "eV in a cell of twice the area": 0.02}}, {"charges": "+1/0", "eV": {"HSE06": 1.08, "HISS": 1.3, "TASK": 1.03}, "against InAs": {"over the conduction edge": ["HSE06", "HISS", "TASK", "r²SCAN"]}, "in_HSE06": {"both_charges_can_be_the_lowest": false, "from the edges of InAs, eV": {"over_valence": 1.08}, "from the edges of amorphous Al₂O₃, eV": {"over_valence": 3.43, "under_conduction": 2.01}, "at the fixed atoms of charge 0": {"relaxation_energy_eV": 0.22}}}, {"charges": "+1/−1", "eV": {"HSE06": 1.05, "HISS": 1.34, "TASK": 0.89, "r²SCAN": 0.77}, "against InAs": {"over the conduction edge": ["HSE06", "HISS", "TASK", "r²SCAN"]}, "in_HSE06": {"both_charges_can_be_the_lowest": true, "mass_weighted_distortion_angstrom_root_u": 26.8, "note": "The two charges differ in their bonds, so the distortion and any relaxation energy include that rebonding, which may have a barrier.", "from the edges of InAs, eV": {"over_valence": 1.05, "under_conduction": -0.8}, "from the edges of amorphous Al₂O₃, eV": {"over_valence": 3.4, "under_conduction": 2.04}}}, {"charges": "0/−1", "eV": {"HISS": 1.38, "TASK": 0.75}, "against InAs": {"over the conduction edge": ["HSE06", "HISS", "TASK", "r²SCAN"]}, "in_HSE06": {"both_charges_can_be_the_lowest": false, "note": "The two charges differ in their bonds, so the distortion and any relaxation energy include that rebonding, which may have a barrier.", "from the edges of InAs, eV": {"under_conduction": -0.77}, "from the edges of amorphous Al₂O₃, eV": {"over_valence": 3.36, "under_conduction": 2.07}, "at the fixed atoms of charge −1": {"relaxation_energy_eV": 0.61}}}, {"charges": "−1/−2", "eV": {"r²SCAN": 1.57}, "against InAs": {"over the conduction edge": ["HSE06", "HISS", "TASK", "r²SCAN"]}, "in_HSE06": {"both_charges_can_be_the_lowest": false, "mass_weighted_distortion_angstrom_root_u": 36.4, "note": "The two charges differ in their bonds, so the distortion and any relaxation energy include that rebonding, which may have a barrier.", "from the edges of InAs, eV": {"under_conduction": -1.61}, "from the edges of amorphous Al₂O₃, eV": {"over_valence": 4.21, "under_conduction": 1.23}, "at the fixed atoms of charge −2": {"relaxation_energy_eV": 1.05}, "eV in a cell of twice the area": 1.73}}, {"charges": "−1/−3", "eV": {"HISS": 1.64, "r²SCAN": 1.25}, "against InAs": {"over the conduction edge": ["HSE06", "HISS", "TASK", "r²SCAN"]}, "in_HSE06": {"both_charges_can_be_the_lowest": true, "mass_weighted_distortion_angstrom_root_u": 38.8, "note": "The two charges differ in their bonds, so the distortion and any relaxation energy include that rebonding, which may have a barrier.", "from the edges of InAs, eV": {"under_conduction": -1.25}, "from the edges of amorphous Al₂O₃, eV": {"over_valence": 3.84, "under_conduction": 1.6}, "eV in a cell of twice the area": 1.44}}, {"charges": "−2/−3", "eV": {"HSE06": 1.13, "TASK": 1.14}, "against InAs": {"over the conduction edge": ["HSE06", "HISS", "TASK", "r²SCAN"]}, "in_HSE06": {"both_charges_can_be_the_lowest": false, "mass_weighted_distortion_angstrom_root_u": 5.7, "from the edges of InAs, eV": {"over_valence": 1.13, "under_conduction": -0.88}, "from the edges of amorphous Al₂O₃, eV": {"over_valence": 3.47, "under_conduction": 1.96}, "at the fixed atoms of charge −2": {"relaxation_energy_eV": 0.22}, "at the fixed atoms of charge −3": {"relaxation_energy_eV": 0.19}}}], "U = E(q+1) + E(q−1) − 2E(q), in eV, by q": {"+2": {"HSE06": -0.26, "HISS": -0.32}, "+1": {"HSE06": 1.11, "HISS": 1.22}, "0": {"HSE06": -0.06, "HISS": 0.07, "TASK": -0.28, "r²SCAN": -0.09}, "−2": {"TASK": -0.7}}, "charge_states": [{"charge": "+3", "formation_energy_eV": {"HSE06": 0.59, "HISS": 0.55}, "in_HSE06": {"net_spin_moment_mu_B": 0, "atoms": [{"atom": "In86", "bonds_angstrom": {"O98": 2.059, "O97": 2.091, "As77": 2.632, "As79": 2.636}, "bond_angles_degrees": [85.7, 94.5, 103.6, 107.3, 114.9, 136.6]}, {"atom": "In70", "bonds_angstrom": {"As64": 2.55, "As61": 2.576, "As79": 2.58}, "bond_angles_degrees": [116.2, 118.0, 125.7], "iao_charge": 0.41, "iao_charge_in_the_clean_stack": 0.26}, {"atom": "In65", "bonds_angstrom": {"As62": 2.575, "As57": 2.58, "As73": 2.593}, "bond_angles_degrees": [113.7, 118.1, 121.4], "iao_charge": 0.4, "iao_charge_in_the_clean_stack": 0.28}, {"atom": "In81", "bonds_angstrom": {"O93": 2.105, "O91": 2.12, "O215": 2.345, "As79": 2.686, "As75": 2.698}, "iao_charge": 0.93, "iao_charge_in_the_clean_stack": 0.87}, {"atom": "In71", "bonds_angstrom": {"H100": 1.802, "As76": 2.65, "As63": 2.659, "As60": 2.661}, "bond_angles_degrees": [105.9, 106.1, 108.0, 108.7, 114.0, 114.0], "iao_charge": 0.29, "iao_charge_in_the_clean_stack": 0.28}, {"atom": "As79", "bonds_angstrom": {"In70": 2.58, "In86": 2.636, "In81": 2.686, "In88": 2.737}, "bond_angles_degrees": [76.4, 93.2, 106.9, 116.2, 125.1, 133.5], "iao_charge": -0.3, "iao_charge_in_the_clean_stack": -0.28}, {"atom": "In85", "bonds_angstrom": {"O97": 2.11, "O92": 2.114, "O252": 2.162, "As74": 2.616}, "bond_angles_degrees": [72.8, 89.5, 96.4, 118.3, 137.5, 143.8], "iao_charge_in_the_clean_stack": 0.93}, {"atom": "In84", "bonds_angstrom": {"O92": 2.148, "O96": 2.239, "As75": 2.585, "As76": 2.684}, "bond_angles_degrees": [87.6, 93.0, 98.4, 116.3, 119.3, 139.7], "iao_charge": 0.8, "iao_charge_in_the_clean_stack": 0.85}], "distances_across_the_defect_angstrom": {"In86–In70": 4.19, "In70–In65": 4.45, "In86–In81": 4.52, "In70–In81": 4.84, "In86–In65": 5.07, "In65–In81": 5.24}, "new_bonds_angstrom": {"In71–H100": 1.8, "As79–In81": 2.69, "As79–In86": 2.64, "In81–O215": 2.34, "In87–O167": 2.28}, "broken_bonds_angstrom": {"In71–As79": 5.56, "As79–In85": 4.86, "In84–O167": 3.09, "In88–H100": 2.73, "O98–Al214": 2.49, "O129–Al232": 2.95, "Al179–O189": 2.55}, "largest_move_of_a_host_atom_angstrom": {"within 5 Å": 3.24, "beyond": 0.78}, "included_correction_for_periodic_images_eV": 0.62, "near_atoms_angstrom": {"As79": [-0.78, -0.85, 0.36], "In81": [-1.53], "In86": [-2.18, 1.21, 1.21], "In70": [-1.42, -1.21, -2.12], "In65": [1.64, 2.02, -2.01], "O215": [0.87, 0.12, 3.43], "O98": [-1.56, 1.45, 3.16], "In88": [-3.46], "As75": [2.79, -2.63, -0.16], "O91": [0.57, -3.47, 2.18], "O97": [-3.73, 0.05, 2.01], "As57": [2.93, 0.19, -3.3], "As73": [2.91, 3.34, -0.18], "O93": [3.02, -1.19, 3.08], "Al136": [-0.6, 0.48, 4.41], "As64": [-0.05, -2.96, -3.38], "As61": [-3.24, 0.29, -3.13], "As62": [-0.26, 3.35, -3.12], "As77": [-3.29, 3.35, 0.14], "H100": [-3.51, -3.42], "As74": [5.82, 0.28, 0.01], "In85": [-5.39, -1.25, 1.87], "O96": [3.39, -3.93, 3.2], "In84": [4.4, -4.11, 1.21], "O252": [-4.87, -1.08, 3.96], "In71": [-4.68, -4.33, -1.55], "O92": [-5.98, -3.28, 1.94], "As60": [6.01, -2.79, -3.09], "As63": [-3.21, -5.9, -3.12], "As76": [5.87, -5.87, -0.18]}}}, {"charge": "+2", "formation_energy_eV": {"HISS": 0.96}, "in_HSE06": {"atoms": [{"atom": "In86", "bonds_angstrom": {"O98": 2.058, "O97": 2.093, "As77": 2.629, "As79": 2.634}, "bond_angles_degrees": [83.4, 91.4, 101.7, 108.2, 114.7, 140.0], "iao_charge": 0.81}, {"atom": "In70", "bonds_angstrom": {"As79": 2.571, "As64": 2.586, "As61": 2.623}, "bond_angles_degrees": [114.5, 115.5, 118.1], "iao_charge": 0.28, "iao_charge_in_the_clean_stack": 0.26}, {"atom": "In65", "bonds_angstrom": {"As62": 2.623, "As57": 2.634, "As73": 2.708}, "bond_angles_degrees": [103.1, 106.5, 117.6], "iao_charge": 0.22, "iao_charge_in_the_clean_stack": 0.28}, {"atom": "In81", "bonds_angstrom": {"O93": 2.108, "O91": 2.126, "O215": 2.425, "As79": 2.639, "As75": 2.704}, "iao_charge": 0.91, "iao_charge_in_the_clean_stack": 0.87}, {"atom": "In71", "bonds_angstrom": {"H100": 1.815, "As63": 2.657, "As76": 2.663, "As60": 2.669}, "bond_angles_degrees": [105.3, 105.5, 107.0, 109.7, 111.3, 117.8], "iao_charge": 0.31, "iao_charge_in_the_clean_stack": 0.28}, {"atom": "As79", "bonds_angstrom": {"In70": 2.571, "In86": 2.634, "In81": 2.639, "In88": 2.698}, "bond_angles_degrees": [79.2, 101.9, 104.7, 117.5, 124.0, 130.5], "iao_charge": -0.26, "iao_charge_in_the_clean_stack": -0.28}, {"atom": "In85", "bonds_angstrom": {"O97": 2.103, "O92": 2.12, "O252": 2.167, "As74": 2.615}, "bond_angles_degrees": [72.7, 88.5, 95.7, 119.8, 137.3, 143.5], "iao_charge": 1.08, "iao_charge_in_the_clean_stack": 0.93}, {"atom": "In84", "bonds_angstrom": {"O92": 2.146, "O96": 2.253, "As75": 2.582, "As76": 2.684}, "bond_angles_degrees": [88.6, 92.3, 99.0, 116.1, 119.2, 139.0], "iao_charge": 0.79, "iao_charge_in_the_clean_stack": 0.85}], "distances_across_the_defect_angstrom": {"In70–In65": 3.33, "In86–In70": 4.04, "In86–In81": 4.51, "In70–In81": 4.6, "In86–In65": 4.67, "In65–In81": 4.89}, "new_bonds_angstrom": {"In71–H100": 1.82, "As79–In81": 2.64, "As79–In86": 2.63, "In81–O215": 2.43, "In87–O167": 2.3, "Al116–O129": 1.95}, "broken_bonds_angstrom": {"In71–As79": 5.46, "As79–In85": 4.75, "In84–O167": 3.1, "In88–H100": 2.55, "O129–Al232": 2.95}, "largest_move_of_a_host_atom_angstrom": {"within 5 Å": 2.98, "beyond": 3.02}, "hirshfeld_spins": {"In65": 0.24, "In70": 0.16, "As57": 0.08}, "hyperfine_couplings_MHz": [{"atom": "In65", "isotope": "In-115", "isotropic": 847.1, "principal_values": [752.2, 768.1, 1020.9]}, {"atom": "In88", "isotope": "In-115", "isotropic": 807.2, "principal_values": [793.5, 796.2, 831.8]}, {"atom": "In70", "isotope": "In-115", "isotropic": 231.2, "principal_values": [166.9, 169.2, 357.4]}, {"atom": "As79", "isotope": "As-75", "isotropic": 161.7, "principal_values": [139.9, 150.4, 194.9]}], "localised_orbitals": [{"eV": -0.31, "spin": "up", "share_on_the_near_atoms": 0.57, "largest_shares": {"In65": 0.19, "As57": 0.08}}, {"eV": 0.39, "spin": "down", "filling": 0.0, "share_on_the_near_atoms": 0.57, "largest_shares": {"In65": 0.18, "In70": 0.12, "As62": 0.07, "As57": 0.07}}, {"spin": "down", "filling": 0.0, "share_on_the_near_atoms": 0.43, "largest_shares": {"In70": 0.07, "As79": 0.07, "In86": 0.06, "In65": 0.06}}], "included_correction_for_periodic_images_eV": 0.24, "near_atoms_angstrom": {"As79": [-0.89, -0.96, 0.44], "In70": [-0.98, -0.8, -2.12], "In81": [1.28, -1.56, 1.81], "In86": [-2.23, 1.19], "In65": [1.28, 1.63, -1.9], "O215": [0.17, 3.44], "O98": [-1.67, 1.39, 3.14], "As75": [2.79, -2.61, -0.17], "In88": [-1.34, -3.56, 0.98], "O91": [0.53, -3.52, 2.16], "As73": [2.77, 3.18, -0.26], "O97": [-3.77, 0.03, 1.96], "As64": [0.0, -2.86, -3.36], "O93": [2.93, -1.21, 3.08], "As61": [-3.13, 0.33, -3.11], "As57": [2.97, 0.21, -3.33], "Al136": [-0.67, 0.44, 4.4], "As62": [-0.22, 3.38, -3.16], "As77": [-3.29, 3.35, 0.11], "H100": [-3.5, -3.59, -0.36], "As74": [5.81, 0.28, -0.02], "In85": [-5.42, -1.27], "O96": [3.39, -3.94, 3.21], "In84": [4.38, -4.12, 1.19], "O252": [-4.89, -1.1, 3.93], "In71": [-4.68, -4.37, -1.51], "O92": [-5.99, -3.31], "As60": [6.07, -2.78, -3.06], "As63": [-3.18, -5.87, -3.12], "As76": [5.8, -5.92, -0.21]}}, "change of HSE06's formation energy in a cell of twice the area, eV": 0.05, "higher_forms_without_the_electronic_search": {"r²SCAN": [{"eV_higher": 0.12, "new_bonds_angstrom": {"In71–H100": 1.88, "As79–In81": 2.64, "As79–In86": 2.63}, "broken_bonds_angstrom": {"In71–As79": 5.51, "As79–In85": 4.83, "In88–H100": 2.29}}]}}, {"charge": "+1", "formation_energy_eV": {"HSE06": 0.79, "HISS": 1.05}, "in_HSE06": {"net_spin_moment_mu_B": 0, "atoms": [{"atom": "In86", "bonds_angstrom": {"O98": 2.066, "O97": 2.092, "As79": 2.637, "As77": 2.639}, "bond_angles_degrees": [82.4, 90.0, 101.4, 107.7, 113.8, 142.1], "iao_charge": 0.81}, {"atom": "In70", "bonds_angstrom": {"As79": 2.578, "As64": 2.639, "As61": 2.694, "In65": 2.858}, "bond_angles_degrees": [100.5, 108.7, 110.0, 110.3, 110.8, 116.3], "iao_charge": 0.16, "iao_charge_in_the_clean_stack": 0.26}, {"atom": "In65", "bonds_angstrom": {"As62": 2.642, "As57": 2.661, "As73": 2.762, "In70": 2.858}, "bond_angles_degrees": [95.7, 98.8, 100.5, 101.7, 115.1, 145.4], "iao_charge": 0.15, "iao_charge_in_the_clean_stack": 0.28}, {"atom": "In81", "bonds_angstrom": {"O93": 2.12, "O91": 2.133, "O215": 2.494, "As79": 2.618, "As75": 2.709}, "iao_charge": 0.89, "iao_charge_in_the_clean_stack": 0.87}, {"atom": "In71", "bonds_angstrom": {"H100": 1.816, "As63": 2.653, "As60": 2.67, "As76": 2.671}, "bond_angles_degrees": [104.9, 105.6, 107.0, 109.9, 110.7, 118.8], "iao_charge": 0.31, "iao_charge_in_the_clean_stack": 0.28}, {"atom": "As79", "bonds_angstrom": {"In70": 2.578, "In81": 2.618, "In88": 2.632, "In86": 2.637}, "bond_angles_degrees": [80.9, 97.0, 112.2, 115.1, 116.7, 135.7], "iao_charge_in_the_clean_stack": -0.28}, {"atom": "In85", "bonds_angstrom": {"O97": 2.096, "O92": 2.124, "O252": 2.178, "As74": 2.615}, "bond_angles_degrees": [72.4, 87.7, 94.9, 120.8, 137.8, 143.8], "iao_charge": 1.07, "iao_charge_in_the_clean_stack": 0.93}, {"atom": "In84", "bonds_angstrom": {"O92": 2.147, "O96": 2.268, "As75": 2.581, "As76": 2.686}, "bond_angles_degrees": [89.0, 91.4, 99.8, 116.4, 119.7, 137.8], "iao_charge": 0.78, "iao_charge_in_the_clean_stack": 0.85}], "distances_across_the_defect_angstrom": {"In70–In65": 2.86, "In86–In70": 3.91, "In70–In81": 4.39, "In86–In81": 4.47, "In86–In65": 4.62, "In65–In81": 4.85}, "new_bonds_angstrom": {"In65–In70": 2.86, "In71–H100": 1.82, "As79–In81": 2.62, "As79–In86": 2.64, "In81–O215": 2.49, "In87–O167": 2.33, "Al116–O129": 1.96}, "broken_bonds_angstrom": {"In71–As79": 5.34, "As79–In85": 4.64, "In84–O167": 3.13, "In88–H100": 2.51, "O129–Al232": 2.95}, "largest_move_of_a_host_atom_angstrom": {"within 5 Å": 2.84, "beyond": 2.96}, "localised_orbitals": [{"eV": -0.25, "spin": "both", "largest_shares": {"In65": 0.15, "As57": 0.08}}], "included_correction_for_periodic_images_eV": 0.03, "near_atoms_angstrom": {"As79": [-1.08, 0.51], "In70": [-0.74, -0.59, -2.01], "In81": [1.23, -1.59, 1.78], "In65": [1.18, 1.53], "In86": [-2.25, 1.15, 1.15], "O215": [0.79, 0.21, 3.45], "As75": [2.79, -2.59, -0.19], "O98": [-1.72, 1.36, 3.13], "In88": [-1.37, -3.65, 0.98], "As73": [2.73, 3.13, -0.29], "O91": [0.53, -3.57, 2.15], "O97": [-3.82, 0.04, 1.96], "As64": [-0.01, -2.77, -3.3], "As61": [-3.05, 0.31, -3.06], "O93": [2.87, -1.23, 3.07], "Al136": [0.43, 4.39], "As57": [3.03, 0.28, -3.37], "As77": [-3.28, 3.34, 0.08], "As62": [-0.15, 3.43, -3.2], "H100": [-3.51, -3.65, -0.32], "As74": [5.81, 0.28, -0.04], "In85": [-5.44, -1.28, 1.82], "In84": [4.37, -4.11, 1.17], "O96": [3.39, -3.95, 3.21], "O252": [-4.9, -1.12, 3.93], "In71": [-4.67, -4.39, -1.51], "O92": [-6.0, -3.32], "As63": [-3.16, -5.85, -3.13], "As60": [6.09, -2.76, -3.06], "As76": [5.78, -5.92, -0.23]}}, "higher_forms_without_the_electronic_search": {"r²SCAN": [{"eV_higher": 0.14, "net_spin_moment_mu_B": 0, "new_bonds_angstrom": {"In65–In70": 2.86, "As79–In81": 2.6, "As79–In86": 2.64, "In87–O167": 2.38}, "broken_bonds_angstrom": {"In71–As79": 5.35, "As79–In85": 4.62, "In84–O167": 3.03, "In88–H100": 2.31}}, {"eV_higher": 1.15, "net_spin_moment_mu_B": 0, "new_bonds_angstrom": {"In70–In86": 3.05, "In81–O96": 2.2, "In87–O228": 2.34}, "broken_bonds_angstrom": {"In84–O96": 3.28}}, {"eV_higher": 1.21, "net_spin_moment_mu_B": 0, "new_bonds_angstrom": {"In70–In86": 3.03, "In81–O215": 2.33, "Al116–O129": 1.97, "Al151–O227": 2.11}, "broken_bonds_angstrom": {"O129–Al232": 2.98}}]}}, {"charge": "0", "formation_energy_eV": {"HSE06": 1.87, "HISS": 2.35, "r²SCAN": 1.88}, "in_HSE06": {"atoms": [{"atom": "In86", "bonds_angstrom": {"O98": 2.088, "O97": 2.139, "As79": 2.637, "As77": 2.645}, "bond_angles_degrees": [77.8, 85.2, 99.2, 104.7, 114.1, 146.5], "iao_charge": 0.71}, {"atom": "In70", "bonds_angstrom": {"As79": 2.588, "As64": 2.657, "As61": 2.72, "In65": 2.84}, "bond_angles_degrees": [102.6, 107.1, 108.4, 111.1, 112.3, 115.3], "iao_charge": 0.14, "iao_charge_in_the_clean_stack": 0.26}, {"atom": "In65", "bonds_angstrom": {"As62": 2.651, "As57": 2.668, "As73": 2.764, "In70": 2.84}, "bond_angles_degrees": [97.1, 99.1, 100.9, 101.9, 113.8, 143.8], "iao_charge": 0.14, "iao_charge_in_the_clean_stack": 0.28}, {"atom": "In81", "bonds_angstrom": {"O93": 2.12, "O91": 2.132, "As79": 2.601, "As75": 2.67}, "bond_angles_degrees": [89.8, 89.9, 96.8, 106.9, 107.2, 150.8], "iao_charge_in_the_clean_stack": 0.87}, {"atom": "In71", "bonds_angstrom": {"H100": 1.789, "As63": 2.663, "As60": 2.666, "As76": 2.667}, "bond_angles_degrees": [105.9, 106.3, 107.0, 109.7, 111.3, 116.7], "iao_charge": 0.29, "iao_charge_in_the_clean_stack": 0.28}, {"atom": "As79", "bonds_angstrom": {"In70": 2.588, "In81": 2.601, "In88": 2.636, "In86": 2.637}, "bond_angles_degrees": [81.1, 94.1, 108.1, 109.7, 119.0, 143.3], "iao_charge": -0.26, "iao_charge_in_the_clean_stack": -0.28}, {"atom": "In85", "bonds_angstrom": {"O97": 2.087, "O92": 2.136, "O252": 2.172, "As74": 2.615}, "bond_angles_degrees": [73.1, 87.1, 94.8, 119.4, 137.1, 147.6], "iao_charge": 1.07, "iao_charge_in_the_clean_stack": 0.93}, {"atom": "In84", "bonds_angstrom": {"O92": 2.146, "O96": 2.276, "As75": 2.573, "As76": 2.672}, "bond_angles_degrees": [89.8, 90.9, 101.4, 114.1, 120.2, 138.2], "iao_charge": 0.77, "iao_charge_in_the_clean_stack": 0.85}], "distances_across_the_defect_angstrom": {"In70–In65": 2.84, "In86–In70": 3.82, "In70–In81": 4.24, "In86–In65": 4.5, "In86–In81": 4.51, "In65–In81": 4.79}, "new_bonds_angstrom": {"In65–In70": 2.84, "In71–H100": 1.79, "As79–In81": 2.6, "As79–In86": 2.64, "In87–O167": 2.34, "Al116–O129": 1.98}, "broken_bonds_angstrom": {"In71–As79": 5.38, "As79–In85": 4.47, "In84–O167": 3.12, "In88–H100": 2.61, "O129–Al232": 2.93}, "largest_move_of_a_host_atom_angstrom": {"within 5 Å": 2.82, "beyond": 3.05}, "hirshfeld_spins": {"In86": 0.14, "As80": 0.08, "As77": 0.06}, "hyperfine_couplings_MHz": [{"atom": "In88", "isotope": "In-115", "isotropic": 2687.8, "principal_values": [2661.2, 2678.2, 2723.9]}, {"atom": "In86", "isotope": "In-115", "isotropic": 2143.0, "principal_values": [2108.5, 2118.9, 2201.7]}, {"atom": "As79", "isotope": "As-75", "isotropic": 678.7, "principal_values": [645.1, 678.2, 712.7]}, {"atom": "As77", "isotope": "As-75", "isotropic": 433.2, "principal_values": [411.8, 427.2, 460.6]}], "localised_orbitals": [{"eV": -0.1, "spin": "up", "largest_shares": {"In65": 0.15, "As57": 0.08}}, {"eV": -0.05, "spin": "down", "largest_shares": {"In65": 0.16, "In70": 0.14}}, {"eV": 0.98, "spin": "up", "share_on_the_near_atoms": 0.47, "largest_shares": {"In88": 0.11, "As80": 0.07, "As79": 0.07}}], "included_correction_for_periodic_images_eV": -0.03, "near_atoms_angstrom": {"As79": [-1.05, -1.11, 0.61], "In70": [-0.74, -1.91], "In81": [1.25, -1.66, 1.69], "In65": [-1.91], "In86": [-2.17, 1.23, 1.11], "O215": [0.77, 0.33, 3.49], "As75": [2.82, -2.63, -0.24], "O98": [-1.82, 1.33, 3.17], "In88": [-1.36, -3.71, 0.93], "As73": [2.73, 3.07, -0.29], "O97": [-3.79, 0.08, 1.9], "O91": [0.57, -3.63, 2.12], "As64": [-0.02, -2.8, -3.26], "As61": [-3.04, 0.28, -3.03], "O93": [2.8, -1.22, 3.07], "Al136": [-0.72, 0.44, 4.41], "As57": [3.02, 0.26, -3.38], "As62": [-0.16, 3.39, -3.21], "As77": [-3.3, 3.39], "H100": [-3.62, -3.61, -0.36], "In85": [-5.36, -1.29, 1.78], "As74": [5.83, 0.25, -0.06], "In84": [4.38, -4.11, 1.17], "O96": [3.42, -3.93, 3.23], "O252": [-4.82, -1.12, 3.88], "In71": [-4.72, -4.4, -1.54], "O92": [-5.99, -3.32, 1.92], "As63": [-3.16, -5.86, -3.13], "As60": [6.07, -2.78, -3.11], "As76": [5.74, -5.93, -0.24]}}, "higher_forms_without_the_electronic_search": {"r²SCAN": [{"eV_higher": 0.07, "new_bonds_angstrom": {"In65–In70": 2.84, "In71–H100": 1.82, "As79–In81": 2.6, "As79–In86": 2.64, "In87–O167": 2.39}, "broken_bonds_angstrom": {"In71–As79": 5.4, "As79–In85": 4.45, "In84–O167": 3.05, "In88–H100": 2.43}}, {"eV_higher": 0.12, "new_bonds_angstrom": {"In65–In70": 3.06, "In65–In86": 3.24, "In71–H100": 1.82, "As79–In81": 2.63, "In86–O89": 2.27, "In86–O215": 2.42, "Al116–O129": 2.01}, "broken_bonds_angstrom": {"In71–As79": 5.46, "As77–In86": 3.17, "As79–In85": 4.37, "In86–O97": 3.77, "In88–H100": 2.47, "O129–Al232": 2.93}}, {"eV_higher": 0.17, "new_bonds_angstrom": {"In65–In70": 3.06, "In71–H100": 1.82, "As79–In81": 2.63, "In86–O89": 2.27, "In86–O215": 2.45}, "broken_bonds_angstrom": {"In71–As79": 5.48, "As77–In86": 3.18, "As79–In85": 4.36, "In86–O97": 3.76, "In88–H100": 2.47}}, {"eV_higher": 0.59, "new_bonds_angstrom": {"In65–In70": 2.93, "In71–H100": 1.76, "As79–In86": 2.71, "In81–O215": 2.41, "In87–O167": 2.31, "Al116–O129": 1.97}, "broken_bonds_angstrom": {"In71–As79": 4.47, "In84–O167": 3.23, "In88–H100": 2.89, "O98–Al214": 2.64, "O129–Al232": 2.91, "Al179–O189": 2.56}}, {"eV_higher": 0.89, "new_bonds_angstrom": {"In70–In86": 3.05, "In81–O96": 2.21, "Al151–O227": 2.19}, "broken_bonds_angstrom": {"In84–O96": 3.2}}, {"new_bonds_angstrom": {"In70–In86": 3.06}}]}}, {"charge": "−1", "formation_energy_eV": {"HSE06": 2.89, "HISS": 3.72, "r²SCAN": 2.61}, "in_HSE06": {"net_spin_moment_mu_B": 0, "atoms": [{"atom": "In86", "bonds_angstrom": {"O98": 2.186, "O89": 2.333, "O215": 2.475}, "bond_angles_degrees": [68.2, 84.6, 91.4], "iao_charge": 0.53}, {"atom": "In70", "bonds_angstrom": {"As79": 2.62, "As64": 2.695, "As61": 2.735, "In65": 2.842}, "bond_angles_degrees": [100.7, 103.1, 104.3, 114.3, 115.5, 118.4], "iao_charge": 0.15, "iao_charge_in_the_clean_stack": 0.26}, {"atom": "In65", "bonds_angstrom": {"As62": 2.673, "As57": 2.76, "As73": 2.791, "In70": 2.842}, "bond_angles_degrees": [95.8, 96.5, 96.7, 105.5, 107.5, 149.9], "iao_charge": 0.12, "iao_charge_in_the_clean_stack": 0.28}, {"atom": "In81", "bonds_angstrom": {"O91": 2.138, "O93": 2.171, "As75": 2.594, "As79": 2.623}, "bond_angles_degrees": [91.5, 93.8, 104.1, 106.3, 123.8, 127.6], "iao_charge": 0.72, "iao_charge_in_the_clean_stack": 0.87}, {"atom": "In71", "bonds_angstrom": {"H100": 1.789, "As76": 2.64, "As63": 2.653, "As60": 2.661}, "bond_angles_degrees": [105.8, 105.9, 107.6, 109.2, 110.7, 117.5], "iao_charge": 0.28, "iao_charge_in_the_clean_stack": 0.28}, {"atom": "As79", "bonds_angstrom": {"In88": 2.592, "In70": 2.62, "In81": 2.623}, "bond_angles_degrees": [76.0, 97.3, 98.9], "iao_charge": -0.14, "iao_charge_in_the_clean_stack": -0.28}, {"atom": "As77", "bonds_angstrom": {"In69": 2.639, "In87": 2.647, "In72": 2.663}, "bond_angles_degrees": [98.3, 99.4, 104.1], "iao_charge": -0.23, "iao_charge_in_the_clean_stack": -0.25}, {"atom": "In85", "bonds_angstrom": {"O97": 2.005, "O92": 2.112, "O252": 2.205, "As74": 2.63}, "bond_angles_degrees": [75.3, 89.4, 96.4, 118.4, 134.5, 144.0], "iao_charge_in_the_clean_stack": 0.93}], "distances_across_the_defect_angstrom": {"In70–In65": 2.84, "In86–In65": 3.53, "In70–In81": 3.99, "In86–In81": 4.05, "In86–In70": 4.13, "In65–In81": 4.63}, "new_bonds_angstrom": {"In65–In70": 2.84, "In71–H100": 1.79, "As79–In81": 2.62, "In86–O89": 2.33, "In86–O215": 2.47, "O186–Al255": 2.22}, "broken_bonds_angstrom": {"In71–As79": 5.47, "As77–In86": 3.34, "As79–In85": 4.25, "In86–O97": 3.83, "In88–H100": 2.66}, "largest_move_of_a_host_atom_angstrom": {"within 5 Å": 2.95, "beyond": 3.06}, "localised_orbitals": [{"eV": 0.5, "spin": "both", "largest_shares": {"In86": 0.2, "In70": 0.1, "As79": 0.08, "In65": 0.08}}], "included_correction_for_periodic_images_eV": 0.02, "near_atoms_angstrom": {"As79": [-1.07, 0.93], "In70": [-0.79, -0.71, -1.65], "In86": [-0.32, 1.81, 1.59], "In65": [1.01, -1.66], "In81": [1.36, -1.87, 1.5], "O215": [0.79, 0.81, 3.57], "O98": [1.37, 3.18], "In88": [-1.21, -3.67, 0.87], "O97": [-3.62, -0.11, 1.74], "As75": [3.02, -2.83, -0.24], "As61": [0.22, -2.95], "As64": [-0.01, -2.79, -3.17], "As73": [2.76, 3.19, -0.3], "O93": [2.64, -1.15, 3.1], "O91": [0.66, -3.79, 2.11], "As57": [2.95, 0.31, -3.24], "As77": [-3.04, 3.23, 0.29], "Al136": [0.51, 4.51], "As62": [-0.18, 3.38, -3.12], "O89": [0.24, 3.85, 2.59], "In69": [-4.49], "H100": [-3.55, -3.59, -0.4], "In72": [-1.83, 4.75, -1.53], "In85": [-5.24, -1.29], "As74": [5.86, 0.28, -0.04], "O252": [-4.7, -1.08, 3.87], "In71": [-4.67, -4.36, -1.56], "In87": [-4.95, 4.79], "O92": [-5.9, -3.3, 1.87], "As63": [-3.16, -5.85, -3.16], "As60": [6.08, -2.76, -3.1], "As76": [5.82, -5.92, -0.31]}}, "change of HSE06's formation energy in a cell of twice the area, eV": 0.11, "higher_forms_without_the_electronic_search": {"HSE06": [{"eV_higher": 0.2, "net_spin_moment_mu_B": 0, "new_bonds_angstrom": {"In65–In70": 2.83, "In71–H100": 2.09, "As79–In81": 2.56, "As79–In86": 2.96, "In86–O89": 2.38, "In86–O215": 2.45, "In88–O97": 2.16, "O91–Al113": 2.07, "Al156–O198": 2.01}, "broken_bonds_angstrom": {"In71–As79": 6.03, "As77–In86": 3.28, "As79–In85": 5.13, "As80–In88": 3.94, "In86–O97": 4.23, "In88–O91": 4.47, "O198–Al232": 2.89}}], "r²SCAN": [{"eV_higher": 0.08, "net_spin_moment_mu_B": 0, "new_bonds_angstrom": {"In65–In70": 2.83, "In71–H100": 2.04, "As79–In81": 2.57, "As79–In86": 2.94, "In86–O89": 2.35, "In86–O215": 2.42, "In88–O97": 2.17, "O91–Al113": 2.07, "Al156–O198": 2.01}, "broken_bonds_angstrom": {"In71–As79": 6.03, "As77–In86": 3.27, "As79–In85": 5.14, "As80–In88": 3.95, "In86–O97": 4.23, "In88–O91": 4.51, "O198–Al232": 2.87}}, {"eV_higher": 0.34, "net_spin_moment_mu_B": 0, "new_bonds_angstrom": {"In65–In70": 2.82, "In71–H100": 1.8, "As79–In81": 2.59, "As79–In86": 2.63, "In87–O167": 2.38, "O186–Al255": 2.2}, "broken_bonds_angstrom": {"In71–As79": 5.46, "As79–In85": 4.3, "In84–O167": 3.09, "In88–H100": 2.47}}, {"eV_higher": 0.74, "net_spin_moment_mu_B": 0, "new_bonds_angstrom": {"In70–In86": 2.93, "In81–O96": 2.21, "Al151–O227": 2.17}, "broken_bonds_angstrom": {"In84–O96": 3.2}}, {"eV_higher": 0.89, "net_spin_moment_mu_B": 0, "new_bonds_angstrom": {"In81–In86": 3.02}, "broken_bonds_angstrom": {"As77–In86": 3.41, "In84–O167": 2.82, "Al192–O212": 2.59}}, {"net_spin_moment_mu_B": 0, "new_bonds_angstrom": {"In70–In86": 3.02, "In81–In84": 2.86, "In81–O96": 2.3}, "broken_bonds_angstrom": {"As75–In84": 4.2, "In84–O96": 2.98}}]}}, {"charge": "−2", "formation_energy_eV": {"HSE06": 4.75, "HISS": 5.66, "r²SCAN": 4.18}, "in_HSE06": {"atoms": [{"atom": "In86", "bonds_angstrom": {"O97": 2.101, "O98": 2.152, "In81": 2.952, "In70": 3.114}, "bond_angles_degrees": [74.2, 88.8, 95.6, 108.2, 127.9, 163.0], "iao_charge": 0.67}, {"atom": "In70", "bonds_angstrom": {"As61": 2.652, "As79": 2.735, "As64": 2.736, "In86": 3.114}, "bond_angles_degrees": [81.2, 95.7, 101.4, 107.8, 115.6, 136.3], "iao_charge": 0.1, "iao_charge_in_the_clean_stack": 0.26}, {"atom": "In65", "bonds_angstrom": {"As62": 2.718, "As57": 2.736, "As73": 2.803}, "bond_angles_degrees": [93.8, 97.7, 103.5], "iao_charge": 0.11, "iao_charge_in_the_clean_stack": 0.28}, {"atom": "In81", "bonds_angstrom": {"O91": 2.152, "O93": 2.21, "As75": 2.74, "In86": 2.952}, "bond_angles_degrees": [88.2, 91.0, 109.3, 110.2, 124.8, 127.0], "iao_charge": 0.67, "iao_charge_in_the_clean_stack": 0.87}, {"atom": "As77", "bonds_angstrom": {"In69": 2.635, "In87": 2.656, "In72": 2.669}, "bond_angles_degrees": [100.0, 101.5, 105.5], "iao_charge": -0.25, "iao_charge_in_the_clean_stack": -0.25}, {"atom": "In84", "bonds_angstrom": {"O92": 2.098, "O96": 2.273, "As75": 2.602, "As76": 2.723}, "bond_angles_degrees": [86.3, 93.8, 98.8, 113.5, 124.3, 140.7], "iao_charge": 0.8, "iao_charge_in_the_clean_stack": 0.85}, {"atom": "O167", "bonds_angstrom": {"Al185": 1.725, "Al192": 1.758}, "bond_angles_degrees": [152.3], "iao_charge": -0.93, "iao_charge_in_the_clean_stack": -0.9}, {"atom": "Al192", "bonds_angstrom": {"O167": 1.758, "O90": 1.775, "O95": 1.828, "O216": 1.878}, "bond_angles_degrees": [90.4, 104.0, 105.3, 107.9, 120.9, 129.4], "iao_charge": 1.32, "iao_charge_in_the_clean_stack": 1.32}], "distances_across_the_defect_angstrom": {"In86–In81": 2.95, "In86–In70": 3.11, "In70–In65": 3.36, "In86–In65": 3.83, "In70–In81": 4.24, "In65–In81": 4.43}, "new_bonds_angstrom": {"In70–In86": 3.11, "In81–In86": 2.95, "O186–Al255": 2.22}, "broken_bonds_angstrom": {"As77–In86": 3.68, "In84–O167": 2.85, "Al192–O212": 2.61}, "largest_move_of_a_host_atom_angstrom": {"within 5 Å": 1.34, "beyond": 0.32}, "hirshfeld_spins": {"In65": 0.19, "In70": 0.11, "In86": 0.07, "In81": 0.05}, "hyperfine_couplings_MHz": [{"atom": "In65", "isotope": "In-115", "isotropic": 3144.6, "principal_values": [3110.7, 3115.3, 3207.6]}, {"atom": "In70", "isotope": "In-115", "isotropic": 1420.5, "principal_values": [1380.2, 1398.4, 1483.0]}, {"atom": "In81", "isotope": "In-115", "isotropic": 749.7, "principal_values": [739.6, 741.0, 768.5]}, {"atom": "In71", "isotope": "In-115", "isotropic": 575.7, "principal_values": [563.2, 564.8, 599.2]}], "localised_orbitals": [{"spin": "up", "largest_shares": {"In65": 0.11, "In70": 0.07, "As62": 0.06, "In81": 0.06}}, {"eV": 0.24, "spin": "down", "share_on_the_near_atoms": 0.66, "largest_shares": {"In65": 0.12, "In70": 0.1, "In81": 0.07, "As62": 0.06}}, {"eV": 0.88, "spin": "up", "share_on_the_near_atoms": 0.62, "largest_shares": {"In65": 0.16, "In70": 0.11, "In86": 0.06, "In81": 0.05}}, {"eV": 1.3, "spin": "down", "filling": 0.0, "share_on_the_near_atoms": 0.47, "largest_shares": {"In65": 0.12, "In70": 0.08, "In86": 0.04, "In71": 0.04}}, {"spin": "up", "filling": 0.0, "share_on_the_near_atoms": 0.44, "largest_shares": {"In86": 0.12, "In70": 0.06, "In81": 0.06, "In65": 0.04}}, {"eV": 1.9, "spin": "down", "filling": 0.0, "share_on_the_near_atoms": 0.38, "largest_shares": {"In86": 0.1, "In81": 0.05, "In70": 0.05, "In65": 0.03}}], "included_correction_for_periodic_images_eV": 0.15, "near_atoms_angstrom": {"In86": [-1.24, 0.18, 1.29], "In65": [1.37, -1.56], "In70": [-1.46, -0.91, -1.62], "In81": [1.07, -1.6, 1.72], "O97": [-3.25, -0.17, 1.79], "O98": [-1.6, 1.27, 3.11], "As75": [2.76, -2.6, -0.19], "O215": [0.9, 0.57, 3.69], "As79": [-3.07, -2.73, -0.37], "O91": [0.37, -3.61, 2.05], "As64": [-0.11, -2.73, -3.15], "As73": [2.86, 3.05, -0.28], "O93": [2.78, -1.15, 3.06], "As57": [2.9, 0.26, -3.21], "As77": [-3.06, 3.18, 0.18], "As62": [-0.16, 3.26, -3.12], "As61": [-3.19, 0.35, -3.19], "In88": [-1.4, -4.27, 0.91], "Al136": [-0.62, 0.48, 4.53], "In69": [-4.6, 1.82, -1.47], "In72": [-1.7, 4.73, -1.51], "O96": [3.35, -3.83, 3.26], "In84": [4.39, -4.04, 1.24], "O95": [3.03, 5.44, 2.76], "In87": [-4.88, 4.77, 1.3], "O90": [5.6, 3.74, 2.19], "O92": [-5.98, -3.37, 1.97], "O216": [4.24, 3.69, 4.76], "Al192": [4.65, 4.77, 3.28], "Al185": [-5.55, -4.74, 3.03], "As76": [5.81, -5.85, -0.22], "O167": [5.34, -5.83, 3.24]}}, "change of HSE06's formation energy in a cell of twice the area, eV": -0.02}, {"charge": "−3", "formation_energy_eV": {"HSE06": 5.88, "HISS": 7.01, "r²SCAN": 5.12}, "in_HSE06": {"net_spin_moment_mu_B": 0, "atoms": [{"atom": "In86", "bonds_angstrom": {"O97": 2.12, "O98": 2.213, "In81": 2.938, "In70": 2.939}, "bond_angles_degrees": [72.4, 92.8, 94.9, 103.1, 126.0, 163.6]}, {"atom": "In70", "bonds_angstrom": {"As61": 2.649, "As79": 2.677, "As64": 2.766, "In86": 2.939}, "bond_angles_degrees": [86.5, 97.3, 105.5, 106.8, 117.2, 134.0], "iao_charge": 0.1, "iao_charge_in_the_clean_stack": 0.26}, {"atom": "In65", "bonds_angstrom": {"As73": 2.785, "As62": 2.829, "As57": 2.837}, "bond_angles_degrees": [90.7, 93.4, 94.7], "iao_charge": 0.03, "iao_charge_in_the_clean_stack": 0.28}, {"atom": "In81", "bonds_angstrom": {"O91": 2.19, "O93": 2.25, "As75": 2.771, "In86": 2.938}, "bond_angles_degrees": [86.5, 89.8, 108.5, 110.1, 124.2, 129.0], "iao_charge": 0.61, "iao_charge_in_the_clean_stack": 0.87}, {"atom": "As77", "bonds_angstrom": {"In69": 2.638, "In87": 2.646, "In72": 2.671}, "bond_angles_degrees": [100.3, 101.8, 106.3], "iao_charge": -0.26, "iao_charge_in_the_clean_stack": -0.25}, {"atom": "In84", "bonds_angstrom": {"O92": 2.092, "O96": 2.274, "As75": 2.581, "As76": 2.726}, "bond_angles_degrees": [86.5, 91.2, 100.7, 114.7, 126.8, 137.1], "iao_charge": 0.78, "iao_charge_in_the_clean_stack": 0.85}, {"atom": "O167", "bonds_angstrom": {"Al185": 1.725, "Al192": 1.751}, "bond_angles_degrees": [150.7], "iao_charge": -0.93, "iao_charge_in_the_clean_stack": -0.9}, {"atom": "Al192", "bonds_angstrom": {"O167": 1.751, "O90": 1.769, "O95": 1.825, "O216": 1.873}, "bond_angles_degrees": [90.5, 104.1, 106.1, 109.8, 121.6, 125.5], "iao_charge": 1.32, "iao_charge_in_the_clean_stack": 1.32}], "distances_across_the_defect_angstrom": {"In86–In81": 2.94, "In86–In70": 2.94, "In86–In65": 3.52, "In70–In65": 3.55, "In65–In81": 4.14, "In70–In81": 4.26}, "new_bonds_angstrom": {"In70–In86": 2.94, "In81–In86": 2.94, "O186–Al255": 2.2}, "broken_bonds_angstrom": {"As77–In86": 3.66, "In84–O167": 3.02, "Al192–O212": 2.67}, "largest_move_of_a_host_atom_angstrom": {"within 5 Å": 1.33, "beyond": 0.44}, "localised_orbitals": [{"eV": 0.43, "spin": "both", "share_on_the_near_atoms": 0.62, "largest_shares": {"In81": 0.1, "As62": 0.07, "In86": 0.07}}, {"eV": 0.98, "spin": "both", "share_on_the_near_atoms": 0.61, "largest_shares": {"In65": 0.15, "In70": 0.12, "In86": 0.07, "As79": 0.05}}], "included_correction_for_periodic_images_eV": 0.36, "near_atoms_angstrom": {"In86": [-1.29, 0.16], "In65": [-1.24], "In70": [-1.66, -0.98, -1.53], "In81": [1.03, -1.55, 1.73], "O98": [-1.6, 1.24, 3.07], "O97": [-3.29, -0.2, 1.78], "As75": [2.73, -2.56, -0.21], "O215": [0.93, 0.61, 3.71], "As64": [-0.17, -2.7, -3.11], "O91": [0.38, -3.62, 2.05], "As57": [2.84, 0.33, -3.14], "As79": [-3.18, -2.84, -0.34], "As73": [2.93, 3.11], "O93": [2.79, -1.14, 3.06], "As62": [-0.12, 3.2, -3.06], "As77": [-3.08, 3.19, 0.15], "Al136": [-0.61, 0.47, 4.49], "As61": [-3.23, 0.34, -3.2], "In88": [-1.39, -4.28, 0.91], "In69": [-4.62, 1.82], "In72": [-1.69, 4.72, -1.55], "In84": [4.35, -3.98, 1.21], "O96": [3.36, -3.83, 3.26], "O95": [3.06, 5.44, 2.77], "In87": [-4.87, 4.78, 1.28], "O90": [5.64, 3.74, 2.22], "O92": [-6.03, -3.36, 2.01], "O216": [4.25, 3.69, 4.77], "Al192": [4.67, 4.76, 3.29], "Al185": [-5.58, -4.74, 3.05], "As76": [5.77, -5.84, -0.18], "O167": [5.35, -5.85, 3.36]}}, "change of HSE06's formation energy in a cell of twice the area, eV": 0.01}], "to_add_to_HSE06's_formation_energies_eV": {"with As from InAs that is in equilibrium with the element In": -0.72}, "charges_tried_and_not_held": {"HSE06": {"−4": "an electron lay in the stack's own empty states, wholly or in part"}, "r²SCAN": {"+3": "the charge or a change of bonds went elsewhere in the stack", "−4": "an electron lay in the stack's own empty states, wholly or in part"}}, "agreement_of_the_functionals": {"formation_energies_of_one_sign": "7 of 7"}, "run_times": ["r²SCAN relaxation in our DFT code, 31 runs (255 to 256 atoms): 126 to 2,013 s each on 16 vCPUs (AMD EPYC, AMD EPYC 9755, Intel Xeon).", "search of the defect's forms with the learned potential PET-MAD, 2 runs (255 atoms): 209 to 340 s each on 16 vCPUs (Intel Xeon).", "r²SCAN single point with a search for lower states in our DFT code (256 atoms): 169 s on 32 vCPUs (Intel Xeon).", "r²SCAN rough single points on the proposed forms in our DFT code, 9 runs (255 atoms): 41 to 514 s each on 16 vCPUs (AMD EPYC 9755, Intel Xeon, Intel Xeon 6975P-C).", "r²SCAN relaxation in our DFT code, 37 runs (255 to 256 atoms): 14 to 50 s each on one H100.", "relaxations with a learned potential, and not DFT, 13 runs (255 atoms): 7 to 19 s each on one shared H100.", "r²SCAN single point with a search for lower states in our DFT code, 7 runs (255 atoms): 14 to 18 s each on one H100.", "HSE06 relaxation in our DFT code, 18 runs (255 to 511 atoms): 21 to 193 s each on one H100.", "HSE06 single point with a search for lower states in our DFT code (256 atoms): 52 s on one H200.", "HSE06 single point with a search for lower states in our DFT code, 16 runs (255 atoms): 49 to 57 s each on one H100.", "HISS single point with a search for lower states in our DFT code, 7 runs (255 atoms): 63 to 66 s each on one H100.", "HISS single point with a search for lower states in our DFT code (256 atoms): 79 s on one H200.", "TASK single point with a search for lower states in our DFT code, 7 runs (255 atoms): 15 to 20 s each on one H100.", "TASK single point with a search for lower states in our DFT code (256 atoms): 122 s on 32 vCPUs (AMD EPYC).", "HSE06 relaxation in our DFT code (512 atoms): 60 s on one H200."]}